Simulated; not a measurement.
{"formula": "Sr2PN3", "space_group": "Cmce", "property": "band gap", "method": {"name": "HSE06, without phonons or spin–orbit coupling, but for the values that name the coupling", "program": "dft", "known_error": "In our tests on 150 semiconductors to which it gave 1 to 4 eV, HSE06 missed the measured gap by 0.3 eV on average, and was up to about 1 eV too narrow in ionic ones."}, "notes": ["Coordinates of k are in the reciprocal axes of the conventional cell."], "values": {"band_gap_eV": 3.39, "gap_type": "indirect", "valence_top_at": "Γ", "conduction_bottom_at": "zone-boundary point k = (0, 1, 0)", "least_direct_gap_eV": 3.53, "least_direct_gap_at": "zone-boundary point k = (0, 1, 0)", "band_gap_with_spin_orbit_eV": 3.39}, "structure": {"cell": {"a": 5.358, "b": 10.848, "c": 11.928}, "sites": [["Sr", "8f", 0, 0.0568, 0.1424], ["Sr", "8f", 0, 0.1395, 0.5756], ["P", "8f", 0, 0.2424, 0.3317], ["N", "8e", 0.25, 0.2801, 0.25], ["N", "8f", 0, 0.0946, 0.3591], ["N", "8f", 0, 0.165, 0.9387]], "relaxed_in": "r²SCAN", "starting_structure": "a calculated one from the Alexandria database"}, "ground_state": {"method": "r²SCAN", "program": "dft", "energy_above_hull_meV_per_atom": 0, "band_gap_eV": 2.65, "magnetic_order": "none"}, "notes_on_the_results": {"notes": ["Spin–orbit coupling doesn't change the gap in r²SCAN on this structure, and so is taken not to change HSE06's."]}, "run_times": {"this_property": ["HSE06 single point with band energies (24 atoms, 30 k-points, bands at 2 k-points): 55 s on 16 vCPUs (AMD EPYC).", "r²SCAN+SOC single point with band energies (24 atoms, 30 k-points, with a search for the band edges): 9.1 min on 16 vCPUs (Intel Xeon).", "Together these used 2.7 vCPU-hours.", "Of these, the runs added for a study of the band edges with spin–orbit coupling used 2.4 vCPU-hours."]}}